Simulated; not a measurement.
{"formula": "BaSrGa4O8", "space_group": "Imm2", "property": "Pockels effect", "method": {"name": "r²SCAN perturbation theory for χ⁽²⁾, the Raman tensors, the Born charges and the vibrations at Γ, in a clamped cell at 0 K and at low optical frequency", "program": "The DFT code, with our own scripts for combining those by Veithen, Gonze and Ghosez's formula", "known_error": "In our tests on ten bulk crystals with gaps over 1.5 eV in r²SCAN, a main entry was typically 16% from the measured one and 0.6 to 1.3 times it, but three or four times off against films of AlN and GaN, and other entries were rougher."}, "notes": ["r is in Voigt's notation, with x, y and z along a, b and c. Symmetry gives the entries that aren't listed, and all change sign in the inverted crystal.", "Each largest value is over all polarisations of the light and directions of the field. The field's sense, which isn't given, is the one that makes r positive, and its parts' signs follow that.", "A field E changes the refractive index n by −n³rE/2.", "The remaining notes are on the crystal's structure and ground state.", "The gap in r²SCAN is typically 20 to 30% too narrow, by our tests."], "values": {"largest_r_pm_per_V": 1.26, "largest_n3r_pm_per_V": 7.54, "largest_n3r_over_the_permittivity_along_the_field_pm_per_V": 0.68, "of_the_largest_r": {"light_polarised": "at θ = 36° from z and φ = 90° from x", "field": "at θ = 67° from z and φ = −90° from x", "electrons_part_pm_per_V": 0.53, "ions_part_pm_per_V": 0.74, "clamped_permittivity_along_the_field": 11.1, "vibrations_that_give_most": [{"frequency_cm-1": 131, "part_pm_per_V": 0.55, "kinetic_energy": "32% on O, 29% on Ga, 27% on Sr and 12% on Ba"}, {"frequency_cm-1": 394, "part_pm_per_V": 0.29, "kinetic_energy": "74% on O and 26% on Ga"}, {"frequency_cm-1": 82, "part_pm_per_V": 0.18, "kinetic_energy": "64% on Ba and 18% on Sr"}]}, "r_pm_per_V": {"r42": -1.23, "r13": -1.18, "r33": 1.16, "r51": -1.07, "r23": -0.82}, "electrons_parts_pm_per_V": {"r42": -0.46, "r13": -0.24, "r33": 0.74, "r51": -0.23, "r23": -0.45}, "ions_parts_pm_per_V": {"r42": -0.78, "r13": -0.94, "r33": 0.42, "r51": -0.84, "r23": -0.37}, "refractive_indices_for_light_polarised": {"along a": 1.782, "along b": 1.824, "along c": 1.808}}, "structure": {"cell": {"a": 8.446, "b": 9.281, "c": 5.239}, "sites": [["Ba", "2a", 0, 0, 0], ["Sr", "2b", 0, 0.5, 0.4354], ["Ga", "8e", 0.2068, 0.3324, 0.9613], ["O", "4c", 0.2026, 0, 0.5822], ["O", "4d", 0, 0.3223, 0.0701], ["O", "8e", 0.2131, 0.3319, 0.6098]], "relaxed_in": "r²SCAN", "starting_structure": "a calculated one, made by putting other elements into a structure from the Materials Project or the Crystallography Open Database and relaxing it with the learned potential PET-OMat"}, "ground_state": {"method": "r²SCAN", "program": "dft", "energy_above_hull_meV_per_atom": 0, "magnetic_order": "none"}, "notes_on_the_results": {"notes": ["The electrons' response keeps r²SCAN's own gap, which is about 3.9 eV on its k-mesh, though a mesh can miss the band edges. The cell is clamped, as above its acoustic resonances, so the part that a piezoelectric strain adds is left out.", "The product n³r is largest for about the same light and field as r.", "The ratio of n³r to the clamped permittivity along the field is largest for about the same light and field as r."]}, "run_times": {"this_property": ["r²SCAN DFPT Raman tensors and χ⁽²⁾ with their ground state (14 atoms, 3×3×3 k-mesh, 5×5×5 k-mesh for the density and further k-points of its own for the field's response): 54 s on 16 vCPUs (AMD EPYC).", "r²SCAN DFPT Γ-point phonons, permittivity and Born charges with their ground state (14 atoms, 45 k-points, further k-points of its own for the field's response): 36 s on 16 vCPUs (AMD EPYC).", "Together these used 24 vCPU-minutes."]}}